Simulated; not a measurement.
{"compound": "Ni3(hfac)6", "formula": "C30H6F36Ni3O12", "g_per_mol": 1418.4, "ligands_with_charges_guessed_from_their_bond_lengths": {"hfac": "FC(F)(F)C(=O)C=C([O-])C(F)(F)F, bound 2 by 2 O, 3 by 2 O to 2 metal atoms, 1 by 2 O to 3 metal atoms"}, "crystal": "The start is a measured structure (at 90 K, Haitao Zhang et al., 2008, doi:10.1021/ic801320p; COD 4306500). Some of its sites were disordered, and only one of each was kept. As it's used here, it's in P2_1/c and is made of molecules, with 4 C30H6F36Ni3O12 in a primitive cell.", "method": "Plane-wave PAW DFT in VASP 6.6.1, at 520 eV, without spin–orbit coupling. rev-vdW-DF2 relaxed the crystal, with its cell and in its starting symmetry unless a mode at Γ proved clearly unstable, and the free molecule. r²SCAN-D4, r²SCAN+rVV10 and, in all but the dearest crystals, PBE0-D4 are single points on those structures. The compound is taken to stay this crystal and to evaporate whole: melting, other crystal forms, the loss of a ligand and decomposition weren't calculated, so a value doesn't show that it can be sublimed. Each molecule is in a cube that keeps it over 9 Å from its images, with a dipole correction. The crystal's k-mesh is 1×1×1 for its energies, in a primitive cell of 16.0×16.9×17.5 Å, and repeats over at least 10.5 Å for its relaxation. This crystal has no PBE0-D4, as it would probably have taken over 10 hours on the one machine of 32 CPUs that a run has. No other size of molecule was tried in the vapour. Its vibrations weren't calculated, so it has no vapour pressure, and the crystal's stability is untested.", "known_errors": ["In a check against measurements, rev-vdW-DF2 met our marks for enthalpies and temperatures, but missed our mark for changes between like compounds. They're mostly halides, carbonyls, cyclopentadienyls and β-diketonates, with no amide or alkoxide. Some vibrations, single points and gases' shapes were redone after its first scores.", "On 69 measured crystals the enthalpy's mean error was 13% in rev-vdW-DF2, 13% in r²SCAN-D4, 19% in r²SCAN+rVV10 and 11% in PBE0-D4, with biases of +8%, +3%, +17% and +3%. Part of that is the measurements', as two of one compound differ by 13% on average, in the 39 that have several. In rev-vdW-DF2 the change between 92 like pairs was off by 14 kJ/mol (81% of its mean size), with the right sign in 40 of the 53 changes of 10 kJ/mol or more.", "On 29, the kelvins at which a measured pressure is reached were off by 8%, 12%, 8% and 12%, in that order of methods, and the pressures by a mean 1.0, 1.6, 1.0 and 1.7 powers of ten. For the 16 metal-organics, hypothetical packings included, log10 of the calculated pressure over the measured one averaged +1.2, +1.9, +0.1 and +2.4, and 9 M(acac)3's entropies of sublimation were 12 to 20% too high, which r²SCAN+rVV10's high enthalpies offset.", "Hypothetical packings were off by 24% in 25 enthalpies and 15% in 6 temperatures, in rev-vdW-DF2. The worst temperature, ZrBr4's, was off by -44%.", "A second DFT program, our DFT code, repeated 44 early crystals' static energies on the same structures. It differed by a mean 1.5% in r²SCAN+rVV10, but was always lower in rev-vdW-DF2: by 4 to 7% for compounds with carbon, and by up to 18% for halides.", "In small crystals, 680 eV (six tested) or finer grids (five) moved the static energies by 0.6% at most. Another 3 Å on the least vacuum and the mesh's least repeat (eleven) moved them by up to 0.3%, or 2% in SbI3. A larger cell for the vibrations moved six crystals' entropies by up to 1.6%, and their lowest optical modes by up to 7%, but in 39 whose first cell had forces of over 0.04 eV/Å it moved the entropy by up to 6%, and in 17 of those a low mode by 10 to 58%. ", "For a random 30 early molecules of over 35 atoms, a longer search of the gas's shapes, from another seed, gained at most 0.6 kJ/mol (0.3% of the static energy). "], "spin": {"net_unpaired_electrons": "6", "about": "The lowest that a first search found in r²SCAN, for the molecule in its starting shape. It's held in both phases, with the crystal's molecules parallel. The others may differ in a metal's own spin, and so needn't be a ladder of couplings. A second search started with some metals' moments reversed or lowered, and the others are the lowest from both. The monomer's spin was chosen separately.", "others_in_kJ_per_mol_above_it": {"2 (partly opposed)": 0, "4": 73, "0 (opposed spins)": 73, "8": 240, "0": 455}}, "sublimation": [{"change": "Ni3(hfac)6, crystal → Ni3(hfac)6, gas", "static_energy_kJ_per_mol": {"rev-vdW-DF2": 174.0, "r²SCAN-D4": 175.9, "r²SCAN+rVV10": 226.9, "range": "52.9 kJ/mol, 28% of their mean size"}, "enthalpy_at_298_K_kJ_per_mol_guessed_as_2RT_less": {"rev-vdW-DF2": 169.0, "r²SCAN-D4": 170.9, "r²SCAN+rVV10": 221.9, "range": "52.9 kJ/mol, 28% of their mean size"}}, {"change": "1/3 Ni3(hfac)6, crystal → NiC10F12H2O4 (the monomer), gas", "static_energy_kJ_per_mol": {"rev-vdW-DF2": 59.4, "r²SCAN-D4": 129.7, "r²SCAN+rVV10": 153.0, "range": "93.6 kJ/mol, 82% of their mean size"}, "enthalpy_at_298_K_kJ_per_mol_guessed_as_2RT_less": {"rev-vdW-DF2": 54.4, "r²SCAN-D4": 124.8, "r²SCAN+rVV10": 148.1, "range": "93.7 kJ/mol, 86% of their mean size"}}], "parts_of_the_first_static_energy_kJ_per_mol": {"parting_the_rigid_molecules_in_rev-vdW-DF2": 196.8, "their_relaxing_in_the_gas_in_rev-vdW-DF2": -22.8, "the_D4_term_of_r²SCAN-D4": 127.1}, "in_rev-vdW-DF2": {"mean_bonds_Å": {"measured": {"Ni–O": 2.042}, "relaxed_crystal": {"Ni–O": 2.039}, "gas": {"Ni–O": 2.026}}, "crystal": {"density_g_per_cm3": 2.195, "short_contacts_between_molecules_Å": {"F···H": 2.41, "F···C": 3.02, "F···F": 2.75, "Ni···F": 3.72}, "space_group": "P2_1/c", "hall_symbol": "-P 2ybc", "cell_Å_and_degrees": [17.481, 15.985, 16.919, 90.0, 114.779, 90.0], "fractional_sites": "Ni 0.8456 0.4809 0.6537; Ni 0.6878 0.4597 0.8905; Ni 0.7715 0.4663 0.7754; F 0.0186 0.3609 0.5385; F 0.0792 0.3244 0.6766; F 0.1317 0.4268 0.6282; F 0.0553 0.7051 0.6348; F 0.0361 0.7069 0.7552; F 0.9338 0.7447 0.6312; F 0.7721 0.5885 0.1831; F 0.8063 0.4558 0.1869; F 0.6861 0.4915 0.1900; F 0.4660 0.6309 0.9521; F 0.4493 0.6154 0.8167; F 0.5358 0.7114 0.8996; F 0.7589 0.4189 0.3662; F 0.6378 0.4599 0.3634; F 0.6644 0.3257 0.3606; F 0.4205 0.3257 0.8352; F 0.4615 0.2232 0.7752; F 0.5265 0.2447 0.9159; F 0.0451 0.5501 0.8553; F 0.0671 0.4187 0.8326; F 0.0978 0.4627 0.9654; F 0.7809 0.2319 0.7442; F 0.6499 0.2753 0.6826; F 0.6975 0.1879 0.6133; F 0.7219 0.6306 0.5340; F 0.7604 0.7450 0.6130; F 0.6306 0.6986 0.5676; F 0.5913 0.4356 0.5798; F 0.5381 0.5443 0.6186; F 0.4612 0.4313 0.5673; F 0.9494 0.2929 0.0612; F 0.8457 0.2259 0.9579; F 0.8186 0.3232 0.0342; F 0.8504 0.7194 0.9476; F 0.7191 0.7625 0.8816; F 0.7507 0.6564 0.9722; O 0.9395 0.4168 0.6497; O 0.8962 0.5890 0.6580; O 0.7810 0.4658 0.5283; O 0.7363 0.4724 0.0161; O 0.5988 0.5428 0.8682; O 0.6161 0.3633 0.8893; O 0.8930 0.4857 0.8051; O 0.7897 0.3851 0.6845; O 0.7464 0.5445 0.6760; O 0.6486 0.4506 0.7609; O 0.7929 0.3893 0.8761; O 0.7682 0.5552 0.8574; C 0.0177 0.5379 0.6412; C 0.6210 0.5535 0.0178; C 0.7198 0.3333 0.5387; C 0.5224 0.3770 0.7372; C 0.9436 0.3913 0.9273; C 0.7419 0.6680 0.7549; C 0.0000 0.4524 0.6395; C 0.9666 0.5989 0.6536; C 0.6972 0.5093 0.0545; C 0.5802 0.5697 0.9289; C 0.7375 0.4012 0.4957; C 0.5499 0.3454 0.8226; C 0.9515 0.4483 0.8686; C 0.7452 0.3301 0.6279; C 0.7368 0.6234 0.6818; C 0.5731 0.4264 0.7117; C 0.8674 0.3665 0.9281; C 0.7573 0.6325 0.8355; C 0.0589 0.3906 0.6216; C 0.9981 0.6900 0.6682; C 0.7414 0.5101 0.1549; C 0.5063 0.6319 0.8985; C 0.6993 0.4007 0.3951; C 0.4899 0.2829 0.8380; C 0.0416 0.4704 0.8805; C 0.7186 0.2549 0.6671; C 0.7131 0.6745 0.5975; C 0.5397 0.4590 0.6180; C 0.8710 0.3019 0.9972; C 0.7683 0.6934 0.9100; H 0.0746 0.5575 0.6350; H 0.5963 0.5812 0.0610; H 0.6841 0.2808 0.4997; H 0.4602 0.3593 0.6888; H 0.0013 0.3649 0.9767; H 0.7334 0.7356 0.7484"}, "gas": {"Ni3(hfac)6": {"search": "The learned potential OrbMol-v2 relaxed 24 shaken starts, with any groups turned, and no other isomer tried. DFT relaxed the shape that it has in the crystal's start, and the potential's lowest. They ended within 0.3 kJ/mol.", "ligand_atoms_at_bonding_distance": "Ni has 6 O (×3)", "dipole_D_in_r²SCAN": 0.93, "structure_Å": "Ni -1.823 -1.836 1.148; Ni 1.779 1.822 -1.204; Ni 0.008 0.001 0.023; F -5.883 -1.817 3.293; F -4.783 -0.239 4.353; F -5.031 -2.211 5.283; F -1.685 -5.409 4.972; F 0.226 -4.571 4.281; F -0.914 -5.930 2.983; F 4.560 4.160 1.721; F 3.580 5.667 0.455; F 5.661 5.090 0.061; F 6.497 2.177 -3.446; F 4.780 1.420 -4.587; F 5.747 0.144 -3.080; F -5.635 -3.947 -0.053; F -4.608 -4.087 -1.993; F -6.175 -2.580 -1.684; F 1.465 3.473 -5.823; F -0.641 3.849 -5.306; F 0.952 5.008 -4.336; F -0.327 -1.019 4.460; F -1.864 0.541 4.637; F 0.236 1.011 5.083; F -3.133 2.349 -0.145; F -2.253 1.730 -2.062; F -4.433 1.712 -1.797; F -0.598 -4.508 -0.517; F 1.149 -4.939 0.750; F 1.403 -4.648 -1.413; F -1.570 -1.226 -2.860; F 0.433 -1.986 -3.352; F -0.780 -1.001 -4.897; F 0.871 4.691 1.956; F -1.285 4.630 1.531; F 0.159 4.572 -0.123; F 4.538 -1.330 1.720; F 4.953 -1.413 -0.437; F 4.543 0.516 0.532; O -3.199 -1.295 2.419; O -1.148 -3.290 2.207; O -3.148 -2.829 0.095; O 2.758 3.099 -0.146; O 3.310 1.241 -2.260; O 1.231 3.080 -2.611; O -0.289 -0.286 1.967; O -2.078 -0.195 0.033; O -0.098 -1.969 -0.149; O 0.603 0.378 -1.941; O 0.071 1.978 0.129; O 1.987 0.071 0.275; C -2.887 -3.195 3.862; C 4.739 3.024 -1.504; C -4.138 -0.892 -0.945; C 0.239 1.419 -4.054; C -0.269 2.061 2.504; C 2.269 -2.311 0.066; C -3.526 -2.039 3.400; C -1.735 -3.710 3.254; C 3.921 3.498 -0.469; C 4.383 1.930 -2.298; C -4.044 -2.256 -0.586; C 0.719 2.704 -3.700; C -0.359 0.693 2.786; C -3.144 0.027 -0.657; C 0.942 -2.716 -0.110; C 0.175 0.368 -3.159; C -0.071 2.611 1.235; C 2.696 -0.993 0.252; C -4.814 -1.570 4.104; C -1.027 -4.923 3.885; C 4.444 4.621 0.446; C 5.372 1.420 -3.363; C -5.138 -3.226 -1.087; C 0.622 3.789 -4.797; C -0.578 0.295 4.262; C -3.258 1.468 -1.172; C 0.702 -4.227 -0.318; C -0.440 -0.971 -3.587; C -0.067 4.151 1.134; C 4.205 -0.792 0.512; H -3.284 -3.698 4.739; H 5.705 3.494 -1.665; H -5.007 -0.563 -1.509; H -0.135 1.270 -5.065; H -0.357 2.754 3.341; H 3.032 -3.090 0.066"}, "NiC10F12H2O4 (the monomer)": {"search": "The learned potential OrbMol-v2 relaxed 24 shaken starts, with its groups turned and its ligands swung about the metal. DFT relaxed the shape that it has in the crystal's start, and the potential's lowest. They ended within 0.3 kJ/mol.", "net_unpaired_electrons": 0, "ligand_atoms_at_bonding_distance": "Ni has 4 O", "dipole_D": 0.01, "structure_Å": "Ni -0.001 -0.001 0.001; F -4.292 -0.924 1.087; F -3.881 -2.270 -0.601; F -5.076 -0.453 -0.910; F -2.786 3.013 -3.153; F -0.725 2.497 -3.711; F -1.100 3.879 -2.044; F 3.851 2.292 0.675; F 4.283 0.998 -1.048; F 5.067 0.482 0.938; F 0.724 -2.568 3.668; F 1.140 -3.905 1.975; F 2.799 -3.036 3.122; O -1.710 -0.663 0.093; O -0.394 1.337 -1.192; O 1.704 0.671 -0.081; O 0.397 -1.348 1.182; C -2.735 0.883 -1.423; C 2.735 -0.882 1.423; C -2.717 -0.196 -0.540; C -1.550 1.571 -1.683; C 2.712 0.208 0.555; C 1.555 -1.583 1.669; C -4.011 -0.968 -0.240; C -1.545 2.756 -2.661; C 3.998 1.002 0.278; C 1.559 -2.789 2.622; H -3.660 1.183 -1.904; H 3.661 -1.181 1.903"}}}, "run_times": ["r²SCAN single point on a molecule, to choose its spin, in VASP, 10 runs (87 atoms): 399 to 1,230 s each on 32 vCPUs (AMD EPYC, Intel Xeon).", "rev-vdW-DF2 relaxation of a crystal and its cell in VASP, 6 runs (348 atoms): 10,114 to 20,930 s each on 32 vCPUs (AMD EPYC, Intel Xeon).", "single points on a crystal, up to r²SCAN+rVV10, in VASP (348 atoms): 8,721 s on 32 vCPUs (Intel Xeon).", "rev-vdW-DF2 single point on a molecule in its crystal's shape, in VASP (87 atoms): 3,783 s on 32 vCPUs (AMD EPYC).", "a search of a molecule's shapes, with the learned potential OrbMol-v2, 5 runs (29 to 87 atoms): 52 to 230 s each on 8 vCPUs (AMD EPYC, Intel Xeon).", "rev-vdW-DF2 relaxation of a molecule in VASP, 2 runs (87 atoms): 8,144 to 12,386 s each on 32 vCPUs (AMD EPYC).", "single points on a molecule, up to r²SCAN+rVV10, in VASP (87 atoms): 6,195 s on 32 vCPUs (Intel Xeon).", "single points on a molecule, up to PBE0, in VASP (87 atoms): 12,296 s on 32 vCPUs (AMD EPYC).", "r²SCAN single point on a molecule, to choose its spin, in VASP, 2 runs (29 atoms): 179 to 264 s each on 16 vCPUs (AMD EPYC, Intel Xeon).", "rev-vdW-DF2 relaxation of a molecule in VASP, 4 runs (29 atoms): 1,330 to 2,926 s each on 16 vCPUs (AMD EPYC, Intel Xeon).", "single points on a molecule, up to r²SCAN+rVV10, in VASP, 2 runs (29 atoms): 497 to 911 s each on 16 vCPUs (AMD EPYC, Intel Xeon).", "single points on a molecule, up to PBE0, in VASP (29 atoms): 491 s on 16 vCPUs (AMD EPYC)."]}